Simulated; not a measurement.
{"formula": "ZnP2O6", "space_group": "Cc", "property": "effective masses", "method": {"name": "r²SCAN without spin–orbit coupling or phonons, as the bare bands' conductivity masses, averaged over each edge's carriers at 300 K", "program": "The DFT code and BoltzTraP2 26.3.1", "known_error": "We have no test on bands as narrow as its holes', whose masses depend strongly on the functional, and whose real carriers often hop as small polarons, while in our tests the electrons' masses of 12 semiconductors were 8% off HSE06's."}, "notes": ["A carrier's mass is the harmonic mean over directions.", "The distance to the next band is the least at one k-point, among the states within 0.1 eV of the edge.", "A density-of-states mass gives the effective density of states at 300 K, and can lie under the conductivity mass where a band isn't parabolic.", "The remaining notes are on the crystal's structure and ground state.", "A real form can lie above another if it is made at high pressure or temperature. DFT can also misrank two forms, as r²SCAN puts rutile above anatase, and hcp Co above bcc.", "The gap in r²SCAN is typically 20 to 30% too narrow, by our tests."], "caution": "The crystal's structure or ground state is in some doubt; see the notes after the results.", "structure": {"cell": {"a": 7.658, "b": 7.628, "c": 16.346, "beta": 92.07}, "sites": [["Zn", "4a", 0, 0.0993, 0], ["Zn", "4a", 0.0896, 0.1937, 0.2155], ["P", "4a", 0.176, 0.2105, 0.7435], ["P", "4a", 0.1893, 0.4806, 0.3554], ["P", "4a", 0.4108, 0.0176, 0.9727], ["P", "4a", 0.4153, 0.2705, 0.108], ["O", "4a", 0.0016, 0.4328, 0.3895], ["O", "4a", 0.0361, 0.3027, 0.6817], ["O", "4a", 0.1177, 0.0316, 0.7657], ["O", "4a", 0.1542, 0.3242, 0.8235], ["O", "4a", 0.2195, 0.3607, 0.2857], ["O", "4a", 0.2204, 0.0371, 0.9563], ["O", "4a", 0.2331, 0.2084, 0.1201], ["O", "4a", 0.3212, 0.4926, 0.4238], ["O", "4a", 0.3515, 0.2314, 0.7088], ["O", "4a", 0.4501, 0.4618, 0.0974], ["O", "4a", 0.478, 0.1515, 0.506], ["O", "4a", 0.4881, 0.1711, 0.0307]], "relaxed_in": "r²SCAN", "starting_structure": "a measured one from the Crystallography Open Database"}, "values": {"electron_mass_mₑ": 0.52, "electron_masses_by_direction_mₑ": {"along b": 0.51, "along a": 0.51, "along c": 0.54}, "electron_density_of_states_mass_mₑ": 0.52, "effective_density_of_conduction_states_at_300_K_per_cm3": 9.3e+18, "conduction_bottom_at": "Γ", "distance_to_the_next_conduction_band_eV": 0.4, "hole_mass_mₑ": 12, "hole_masses_by_direction_mₑ": {"along b": 7.6, "at 30° from [101]": 12, "at 10° from [10−1]": 35}, "hole_density_of_states_mass_mₑ": 11, "effective_density_of_valence_states_at_300_K_per_cm3": 8.7e+20, "valence_top_at": "Γ", "distance_to_the_next_valence_band_eV": 0.0}, "ground_state": {"method": "r²SCAN", "program": "dft", "energy_above_hull_meV_per_atom": 15, "magnetic_order": "none"}, "notes_on_the_results": {"notes": ["The remaining notes are on the crystal's structure and ground state.", "The crystal lies 15 meV per atom above another structure of this formula, a measured one (COD 1007095) in space group C2/c."]}, "run_times": {"this_property": ["r²SCAN single point with band energies, 6 runs (36 atoms, 18 k-points): from 29 s (bands at 39 k-points) to 2.4 min (bands at 320 k-points) on 16 vCPUs (AMD EPYC), summing to 8.3 min.", "r²SCAN single point with band energies (36 atoms, 18 k-points, bands at 1 k-point): 22 s on 4 vCPUs (AMD EPYC).", "BoltzTraP2, band interpolation and Boltzmann transport (36 atoms, 12 bands, 436 irreducible k-points): 17 s on 4 vCPUs (AMD EPYC).", "Together these used 2.3 vCPU-hours."]}}